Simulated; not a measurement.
{"formula": "Tl2HgNpI6", "space_group": "R3", "property": "magnetic ground state among collinear orders", "method": {"name": "r²SCAN+U (U = 1 eV on Np)", "program": "dft", "known_error": "Our tests don't give its error for the magnetic order of a compound of Np or Pu, and it can choose the wrong order, or give one to a crystal that really has none."}, "notes": ["The moments are spins alone, and a site's is that within a sphere whose radius is about 0.4 of its atom's shortest bond.", "A label such as I1 counts that element's sites, in the structure's order.", "The values with spin–orbit coupling rest on a further run, with no atom moved and the spins started along c. All the others leave it out. A small change in an actinide's spin doesn't show that the coupling matters little.", "The moments on neptunium are the spins alone, without the orbital moment, which opposes the spin and is usually as large or larger. The real moments on neptunium, and their order, may be quite different, or they may vanish."], "caution": "Some of these results are doubtful; see the notes after them.", "structure": {"cell": {"a": 8.464, "c": 24.217}, "sites": [["Tl", "3a", 0, 0, 0], ["Tl", "3a", 0, 0, 0.4749], ["Hg", "3a", 0, 0, 0.1499], ["Np", "3a", 0, 0, 0.6517], ["I", "9b", 0.0361, 0.7302, 0.5787], ["I", "9b", 0.0608, 0.3612, 0.3896]], "relaxed_in": "r²SCAN+U (U = 1 eV on Np)", "starting_structure": "a calculated one from the Alexandria database"}, "values": {"magnetic_order": "ferromagnetic", "kind_of_order_is_decided_in_this_method": false, "net_moment_μB_per_formula_unit": 3.0, "magnetisation_T": 0.07, "site_moments_μB": {"Np": 3.19, "I1": -0.05, "I2": -0.05}, "with_spin_orbit": {"sizes_of_spin_moments_μB": {"Np": 3.04}, "net_spin_moment_μB_per_formula_unit": 2.91}, "without_it_on_the_same_k_points": {"sizes_of_spin_moments_μB": {"Np": 3.19}, "net_spin_moment_μB_per_formula_unit": 3.0}, "list_of_orders": [{"order": "spins opposed in 2/3 of the Np–Np pairs at 8.46 Å and 1/3 at 9.44 Å", "energy_meV_per_magnetic_atom": -1.1}, {"order": "spins opposed in 2/3 of the Np–Np pairs at 8.46 Å and 2/3 at 9.44 Å", "energy_meV_per_magnetic_atom": -1.0}, {"order": "spins opposed in none of the Np–Np pairs at 8.46 Å and all at 9.44 Å", "energy_meV_per_magnetic_atom": -0.8}, {"order": "parallel spins", "energy_meV_per_magnetic_atom": 0}]}, "ground_state": {"method": "r²SCAN+U", "program": "dft", "energy_above_hull_meV_per_atom": 115}, "notes_on_the_results": {"notes": ["By their coarse meshes of k-points, the list's energies can be several meV off.", "The crystal's relaxation moved far from the starting structure.", "The magnetic order is undecided, since the lowest states are too close to rank with confidence. One of them has opposed spins and no net moment, and the values are for another. The spins lie 8.5 Å or more apart and hardly couple, so they would be paramagnetic at all but the lowest temperatures.", "No state is clearly lower than this one, of those found from four collinear starts. The list's distances and energies, per Np, are from rougher runs with fewer k-points, on the structure relaxed from parallel spins. With the full k-points, and relaxed only where that promised a gain, the best other state lies 0.3 meV per Np lower. That is so slight that parallel spins are shown by convention.", "The electrons with a U may settle in several states, and this is the lowest that a search found in this cell."]}}